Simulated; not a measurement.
{"formula": "BaBiAsO6", "space_group": "P312", "property": "refractive index and optical absorption", "method": {"name": "r²SCAN by independent particles, moved to HSE06's gap, without excitons, local fields, phonons or spin–orbit coupling", "program": "dft", "known_error": "In our tests on 54 crystals with direct gaps over 1.2 eV, it missed the refractive index measured below the gap by 3% on average, while Abbe numbers were about a quarter too high, and absorption near the edge was often only half the measured."}, "notes": ["If p, d or f levels of Bi form a band edge, spin–orbit coupling mixes them, which can brighten a weak or forbidden transition, though not one that parity forbids, and can shrink the spread between polarisations.", "The onsets share the error of HSE06's gap. In our tests on 150 semiconductors to which it gave 1 to 4 eV, HSE06 missed the measured gap by 0.3 eV on average, and was up to about 1 eV too narrow in ionic ones.", "The remaining notes are on the crystal's structure and ground state.", "The gap in r²SCAN is typically 20 to 30% too narrow, by our tests."], "values": {"refractive_index_at_long_wavelengths": 1.94, "electronic_permittivity": 3.77, "refractive_index_at_589_nm": 2.0, "refractive_index_at_589_nm_by_polarisation": {"across c": 2.05, "along c": 1.91}, "birefringence_at_long_wavelengths": 0.117, "birefringence_at_589_nm": 0.142, "abbe_number": 19, "onset_of_direct_absorption_at_1_per_μm_eV": 3.63, "onset_above_band_gap_eV": 0.44, "onset_of_direct_absorption_at_10_per_μm_eV": 4.04, "direct_absorption_at_589_nm_per_μm": 0, "efficiency_of_an_ideal_solar_cell_0.5_μm_thick_by_direct_absorption_percent": 1.2}, "structure": {"cell": {"a": 5.277, "c": 5.786}, "sites": [["Ba", "1a", 0, 0, 0], ["Bi", "1d", "1/3", "2/3", 0.5], ["As", "1f", "2/3", "1/3", 0.5], ["O", "6l", 0.4003, 0.0355, 0.6898]], "relaxed_in": "r²SCAN", "starting_structure": "a calculated one from the Alexandria database"}, "ground_state": {"method": "r²SCAN", "program": "dft", "energy_above_hull_meV_per_atom": 106, "magnetic_order": "none"}, "notes_on_the_results": {"notes": ["Every transition is moved up by 0.95 eV, which makes the least direct gap 3.25 eV, as in HSE06. The band gap in HSE06 is 3.19 eV, and without phonons nothing is absorbed between the two.", "The transition across r²SCAN's least direct gap, at Γ, is weak: its Kane energy 2|p|²/m is 0.09 eV, as a mean over polarisations (0.13 across c and 0.00 along c). That is summed over the 2 transitions within about 0.03 eV of the lowest. The first transition at that point whose mean Kane energy is 1 eV or more lies 0.62 eV higher.", "Direct absorption that is under 1 per μm, but can still matter in a thick piece, begins at the least direct gap of 3.25 eV.", "Some polarisation reaches 1 per μm at 3.53 eV, and at 3.89 eV all of them do, a spread of 0.36 eV. By axis, it is first reached at 3.53 eV across c and 3.89 eV along c.", "Up to 10 eV, the mean ε₂, smoothed by 0.1 eV, has 5 peaks, of which the lowest in energy and the most prominent are 4.1 at 5.0 eV, 3.8 at 7.4 eV, 3.7 at 7.8 eV and 3.9 at 9.4 eV.", "Sunlight (AM1.5G) offers 1.1 mA/cm² above the band gap of 3.19 eV, of which a film 500 nm thick on a mirror, with no reflection at its front, absorbs 0.4 by direct transitions. With only the radiative loss of a perfect absorber with that gap, a film's efficiency would be 1.2%."]}, "run_times": {"this_property": ["HSE06 single point with band energies (9 atoms, 81 k-points, bands at 5 k-points): 18 s on 16 vCPUs (AMD EPYC).", "r²SCAN single point with independent-particle optics (9 atoms, 150 k-points, 75-point k-mesh for the optics, 73 bands, k·p interpolation between the k-points): 18 s on 4 vCPUs (AMD EPYC).", "r²SCAN single point with independent-particle optics (9 atoms, 150 k-points, 1 k-point for the optics, 19 empty bands): 9 s on 4 vCPUs (AMD EPYC).", "Together these used 6.6 vCPU-minutes."]}}